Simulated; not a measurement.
{"formula": "LaMg2GaSi", "space_group": "I4mm", "property": "electric field gradients and quadrupole couplings", "method": {"name": "r²SCAN", "program": "dft", "known_error": "In our tests on 74 crystals, none a known magnet or with a U, 83 quadrupole couplings lay typically 10% from the measured ones, but small ones can be far off, and in four salts with nearly degenerate d orbitals Fe's Mössbauer splittings were mostly 1.6 to 3 times too large."}, "notes": ["The gradients are for atoms at rest. Vzz is the tensor's principal value of largest size. A coupling is the size of eQVzz/h, for the isotope's tabulated quadrupole moment Q (Stone, IAEA, INDC(NDS)-0833, 2021).", "The gradients are those of the magnetic state, whose order, uneven filling of the orbitals or slight distortion can give a site a gradient or an asymmetry that the structure's symmetry forbids. Where it makes a site's atoms differ, the largest is given. An NQR line leaves out the hyperfine field of that order, which would split it."], "caution": "Some of these results are doubtful; see the notes after them.", "structure": {"cell": {"a": 4.388, "c": 11.523}, "sites": [["La", "2a", 0, 0, 0], ["Mg", "4b", 0, 0.5, 0.2461], ["Ga", "2a", 0, 0, 0.3889], ["Si", "2a", 0, 0, 0.601]], "relaxed_in": "r²SCAN", "starting_structure": "a calculated one from the Open Quantum Materials Database"}, "values": {"sites": {"La": {"Vzz_1e21_V_per_m2": 6.12, "asymmetry": 0.0, "isotope": "139La", "quadrupole_coupling_size_MHz": 30.5, "highest_NQR_line_MHz": 6.53}, "Mg": {"Vzz_1e21_V_per_m2": -0.69, "asymmetry": 0.29, "isotope": "25Mg", "quadrupole_coupling_size_MHz": 3.32, "highest_NQR_line_MHz": 0.981}, "Ga": {"Vzz_1e21_V_per_m2": 2.08, "asymmetry": 0.0, "Vzz_axis": "along c (towards a neighbouring Si)", "isotope": "69Ga", "quadrupole_coupling_size_MHz": 8.59, "highest_NQR_line_MHz": 4.29}, "Si": {"Vzz_1e21_V_per_m2": 2.46, "asymmetry": 0.0}}}, "ground_state": {"method": "r²SCAN", "program": "dft", "energy_above_hull_meV_per_atom": 15, "magnetic_order": "ferromagnetic"}, "notes_on_the_results": {"notes": ["By Löwdin's projections, Ga's p orbital along the axis of Vzz holds 0.94 electrons, and the two across it 1.07 each on average. These counts move charge from anions to cations, so they compare only between sites with like neighbours, and to about 0.03 electron. In our tests an imbalance of under 0.2 electron followed the gradient poorly.", "At La, Mg and Si, a coarser mesh of k-points may change the gradient by up to a quarter, or by 0.04 × 10²¹ V/m² where it is small.", "The remaining notes are on the crystal's structure and ground state.", "DFT often gives a metal weak moments that the real one lacks, so this one's may not be real."]}, "run_times": {"this_property": ["r²SCAN single point with electric field gradients (5 atoms, 4,000 k-points, spin-polarised): 56 s on 16 vCPUs (AMD EPYC).", "r²SCAN single point with electric field gradients (5 atoms, 1,600 k-points, spin-polarised): 74 s on 4 vCPUs (AMD EPYC).", "r²SCAN single point (5 atoms, 864 k-points, spin-polarised): 81 s on 4 vCPUs (AMD EPYC).", "Together these used 25 vCPU-minutes."]}}